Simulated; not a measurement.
{"formula": "Ca2HgCl6", "space_group": "C2/m", "property": "spin–orbit splittings at the band edges", "method": {"name": "r²SCAN with spin–orbit coupling", "program": "dft", "known_error": "In our tests on 11 semiconductors with no atom heavier than tellurium, r²SCAN's split-off energies were typically 5% under the measured ones (in Carrier and Wei, arXiv:cond-mat/0403409), while its gaps are usually too narrow, and its spin splittings have had only one test against measurement (Sakano et al., arXiv:1205.3005)."}, "notes": ["The bands, and so the gap, were made self-consistent with spin–orbit coupling, with no atom moved.", "The crystal has an inversion, which with time reversal keeps every level twofold, so no band's spins are split.", "Coordinates of k are in the reciprocal axes of the conventional cell.", "The remaining notes are on the crystal's structure and ground state.", "The gap of a halide in r²SCAN+rVV10 is typically 25 to 35% too narrow, by our tests."], "caution": "The crystal's structure or ground state is in some doubt; see the notes after the results.", "structure": {"cell": {"a": 13.432, "b": 4.024, "c": 9.057, "beta": 99.52}, "sites": [["Ca", "4i", 0.3348, 0, 0.6709], ["Hg", "2a", 0, 0, 0], ["Cl", "4i", 0.0254, 0, 0.3005], ["Cl", "4i", 0.3038, 0, 0.3644], ["Cl", "4i", 0.3635, 0, 0.9781]], "relaxed_in": "r²SCAN+rVV10", "starting_structure": "a calculated one from the Alexandria database"}, "values": {"r²SCAN_gap_without_the_coupling_eV": 2.95, "r²SCAN_gap_with_the_coupling_eV": 2.92, "valence_top_at": "zone-boundary point k = (1, 0, −0.5)", "conduction_bottom_at": "Γ", "valence_spin_splitting_meV": 0, "valence_spin_splitting_coefficient_α_eV_Å": 0, "conduction_spin_splitting_meV": 0, "conduction_spin_splitting_coefficient_α_eV_Å": 0}, "ground_state": {"method": "r²SCAN+rVV10", "program": "dft", "energy_above_hull_meV_per_atom": 41, "magnetic_order": "none"}, "notes_on_the_results": {"notes": ["Without the coupling, neither edge is a threefold level that lies clear of the other bands, so no split-off energy is given.", "The remaining notes are on the crystal's structure and ground state.", "Started from a learned potential's guess instead, DFT relaxes the crystal into another form, with space group C2/m and 26.67 Å³ per atom, which is 3 meV per atom lower."]}, "run_times": {"this_property": ["r²SCAN single point, 2 runs (9 atoms): 10 s (48 k-points) and 16 s (180 k-points) on 4 vCPUs (Intel Xeon).", "r²SCAN single point with band energies, 3 runs (9 atoms, 48 k-points): from 13 s (bands at 11 k-points) to 24 s (bands at 86 k-points) on 4 vCPUs (Intel Xeon), summing to 57 s.", "r²SCAN+SOC single point with band energies (9 atoms, 48 k-points, with a search for the band edges over many further k-points): 15 s on 16 vCPUs (Intel Xeon).", "Together these used 9.5 vCPU-minutes."]}}